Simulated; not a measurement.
{"material": "amorphous Sn₇₂Ge₂₈ oxide", "family": "amorphous oxide semiconductors", "design": {"base": "Sn", "second": "Ge", "second_percent": 28, "third": null, "third_percent": 0, "fourth": null, "fourth_percent": 0}, "nominal_atomic_percent": {"Ge": 9.33, "O": 66.67, "Sn": 24.0}, "method": "One cell of this glass, which learned potentials quenched from the melt and DFT then relaxed. One cell's values scatter about the glass's. Springs kept the hot anions from pairing. So fast a quench leaves more disorder than a real glass has, and the composition may really crystallise or unmix. VASP then calculated the cells in r²SCAN+rVV10 at one k-point, without spin. A cell counts as relaxed if no force is over 0.15 eV/Å. A learned potential proposes how the ions follow a strain or a field, and directions in which it slides are pinned. That can leave one cell's modulus a fifth too high. The moduli are Voigt's averages, an upper bound. Neighbours are counted within 1.32 times the cation's usual distance to its three nearest anions, and their means are over the cations. The mean bond length averages each kind of bond's median. The formation energy is from the elements' crystals and molecules, whose runs had their own cutoff and k-meshes, with no correction. The electrons' responses are plain r²SCAN's. The spectrum is of independent electrons on a finer mesh, with the empty bands raised by HSE06's shift. Tauc's line is fitted where α is 30,000 to 200,000 per cm, and no gap is given where it ends well below the cells' lowest transitions. The index is at 633 nm, from ε∞ in a finite field, with that spectrum's dispersion.", "check_against_measurements": {"summary": "Against measurements on dense films and bulk glasses of oxides and oxynitrides, this method's mean error, and its root-mean-square error in a change, were: density 1% low and 5% (45 cases); Young's modulus 18% low and 21% (29 cases); index 1% high and 3% (34 cases); dielectric constant κ 3% low and 37% (76 cases); Tauc gap 13% low and 23% (31 cases, and 1 with no value). Over amorphous materials of all sorts, they were 1% high and 2% for 50 bond lengths, and 1% high and 13% for 53 coordination numbers. No formation energy or thermal conductivity was compared.", "properties": {"density": {"bar": "met", "least_change_taken_as_resolved": "12%"}, "Young's modulus": {"bar": "missed, with an error in a change of 21% (23% among films), against a bar of 11% and 64% for predicting no change", "least_change_taken_as_resolved": "26%"}, "refractive index": {"bar": "missed, with an error in a change of 4.1% among films, against a bar of 3.5% and 19% for predicting no change", "least_change_taken_as_resolved": "7%"}, "dielectric constant κ": {"bar": "missed, with an error in a change of 37% (45% among films), against a bar of 15% and 90% for predicting no change", "least_change_taken_as_resolved": "57%"}, "mean bond length": {"bar": "missed, with an error in a change of 2.7% among films, against a bar of 2% and 22% for predicting no change", "least_change_taken_as_resolved": "4%"}, "mean coordination number": {"bar": "missed, with an error in a change of 13% (15% among films), against a bar of 10% and 69% for predicting no change", "least_change_taken_as_resolved": "17%"}}}, "atoms_in_the_cell": {"Ge": 9, "O": 66, "Sn": 24}, "density_g_per_cm3": 5.872, "youngs_modulus_gpa": 97.947, "mean_coordination": 5.606, "mean_bond_length_angstrom": 2.009, "formation_energy_ev_per_atom": -1.717, "bulk_modulus_gpa": 82.428, "shear_modulus_gpa": 37.615, "failures": [], "structure_from_the_learned_potential": {"cubic_cell_side_angstrom": 10.917, "positions_angstrom": {"Ge": [[4.969, 9.059, 10.34], [0.019, 2.53, 6.077], [9.372, 7.352, 3.278], [3.012, 10.301, 6.566], [7.183, 9.595, 4.136], [9.278, 6.29, 0.613], [9.773, 1.887, 9.196], [6.746, 1.978, 6.337], [8.063, 0.474, 0.477]], "O": [[10.82, 10.467, 3.123], [5.225, 2.715, 9.961], [4.938, 6.978, 2.344], [10.583, 8.642, 6.262], [10.714, 1.221, 4.965], [8.964, 6.618, 4.811], [2.758, 8.451, 7.051], [8.09, 1.503, 9.907], [4.77, 9.761, 6.565], [5.416, 6.236, 5.579], [5.795, 2.139, 4.798], [2.531, 7.878, 1.564], [0.334, 7.743, 3.703], [8.38, 6.233, 7.563], [7.613, 0.592, 6.974], [2.441, 0.29, 7.933], [1.354, 2.041, 2.995], [4.47, 2.218, 2.014], [1.71, 2.833, 6.41], [1.539, 6.322, 10.363], [8.356, 8.918, 8.219], [10.425, 0.193, 9.131], [2.16, 4.035, 0.728], [7.8, 0.287, 4.188], [3.184, 0.774, 5.293], [0.051, 4.492, 8.244], [9.841, 2.167, 7.421], [7.627, 5.653, 10.795], [0.435, 9.82, 0.286], [4.713, 9.897, 0.966], [3.774, 6.438, 8.295], [2.754, 5.295, 2.757], [5.544, 9.708, 3.657], [5.687, 4.671, 3.176], [2.288, 5.842, 5.414], [3.892, 4.183, 7.021], [3.457, 7.814, 4.458], [8.32, 2.738, 3.465], [0.74, 8.967, 8.885], [8.27, 6.254, 2.165], [9.381, 1.107, 1.362], [10.266, 4.889, 0.552], [7.478, 3.518, 6.563], [8.253, 9.757, 10.905], [8.368, 8.804, 3.136], [5.988, 8.016, 8.011], [6.865, 3.723, 1.165], [10.198, 7.573, 1.587], [2.808, 0.938, 10.764], [5.668, 10.456, 9.468], [1.749, 9.789, 5.372], [2.481, 10.094, 2.694], [5.229, 1.752, 7.238], [6.294, 4.951, 8.841], [3.292, 8.892, 9.789], [2.406, 4.117, 9.014], [6.555, 1.012, 1.209], [8.833, 3.662, 9.203], [0.229, 2.348, 10.153], [3.544, 3.621, 4.345], [7.248, 8.909, 5.797], [1.005, 6.631, 7.393], [9.229, 7.306, 10.027], [6.05, 7.717, 10.633], [4.587, 5.371, 0.108], [10.321, 4.118, 5.686]], "Sn": [[6.284, 5.72, 1.522], [9.811, 9.253, 9.744], [0.728, 4.264, 10.183], [4.069, 8.805, 2.717], [4.347, 4.53, 9.03], [7.104, 3.501, 10.129], [1.815, 4.78, 7.102], [2.769, 3.241, 2.482], [8.87, 7.829, 6.409], [1.599, 10.717, 9.693], [2.099, 7.518, 8.834], [2.876, 6.016, 0.926], [9.119, 4.354, 7.296], [1.546, 0.367, 4.033], [7.242, 6.881, 9.176], [4.56, 7.603, 6.635], [4.081, 5.704, 4.212], [4.708, 1.082, 0.29], [9.401, 1.067, 3.333], [3.925, 2.509, 5.932], [6.569, 9.984, 7.638], [1.314, 7.721, 5.53], [0.817, 8.948, 2.04], [6.406, 2.741, 2.932]]}}, "structure_relaxed_by_dft": {"cubic_cell_side_angstrom": 10.883, "positions_angstrom": {"Ge": [[4.998, 8.968, 10.347], [0.049, 2.573, 6.018], [9.341, 7.318, 3.266], [2.979, 10.287, 6.583], [7.154, 9.576, 4.128], [9.288, 6.208, 0.609], [9.676, 1.866, 9.094], [6.748, 1.951, 6.32], [8.032, 0.458, 0.48]], "O": [[10.762, 10.434, 3.117], [5.207, 2.694, 9.925], [4.93, 6.99, 2.327], [10.523, 8.667, 6.25], [10.689, 1.251, 4.927], [8.939, 6.594, 4.815], [2.734, 8.447, 7.054], [8.016, 1.489, 9.867], [4.744, 9.744, 6.562], [5.421, 6.242, 5.555], [5.795, 2.132, 4.779], [2.492, 7.859, 1.572], [0.321, 7.729, 3.701], [8.365, 6.212, 7.533], [7.615, 0.571, 6.994], [2.413, 0.33, 7.948], [1.357, 2.042, 2.984], [4.457, 2.203, 2.001], [1.732, 2.864, 6.38], [1.507, 6.273, 10.315], [8.284, 8.846, 8.236], [10.255, 0.158, 9.011], [2.167, 3.999, 0.716], [7.817, 0.285, 4.202], [3.159, 0.778, 5.293], [0.074, 4.466, 8.211], [9.807, 2.174, 7.331], [7.652, 5.599, 10.739], [0.366, 9.878, 0.307], [4.71, 9.853, 0.986], [3.673, 6.35, 8.205], [2.745, 5.293, 2.739], [5.516, 9.735, 3.657], [5.666, 4.683, 3.138], [2.302, 5.853, 5.409], [3.944, 4.159, 6.987], [3.451, 7.812, 4.451], [8.299, 2.759, 3.44], [0.759, 9.006, 8.904], [8.26, 6.197, 2.158], [9.361, 1.146, 1.328], [10.261, 4.783, 0.552], [7.452, 3.506, 6.57], [8.229, 9.699, 0.018], [8.303, 8.749, 3.106], [5.911, 7.975, 8.052], [6.836, 3.719, 1.149], [10.188, 7.52, 1.568], [2.786, 0.936, 10.775], [5.653, 10.412, 9.486], [1.714, 9.775, 5.376], [2.464, 10.081, 2.689], [5.227, 1.698, 7.221], [6.29, 4.937, 8.812], [3.363, 8.705, 9.82], [2.425, 4.031, 8.977], [6.534, 1.002, 1.228], [8.836, 3.624, 9.166], [0.298, 2.209, 9.981], [3.552, 3.618, 4.325], [7.198, 8.883, 5.797], [0.96, 6.633, 7.372], [9.262, 7.238, 9.987], [6.145, 7.67, 10.672], [4.571, 5.382, 0.093], [10.305, 4.162, 5.63]], "Sn": [[6.271, 5.741, 1.483], [9.781, 9.188, 9.732], [0.753, 4.181, 10.134], [4.052, 8.804, 2.721], [4.355, 4.49, 8.995], [7.09, 3.48, 10.09], [1.868, 4.806, 7.102], [2.778, 3.236, 2.475], [8.829, 7.825, 6.392], [1.414, 0.038, 9.675], [2.068, 7.526, 8.826], [2.853, 6.014, 0.905], [9.108, 4.356, 7.247], [1.531, 0.37, 4.026], [7.26, 6.866, 9.148], [4.524, 7.576, 6.627], [4.085, 5.706, 4.186], [4.698, 1.043, 0.276], [9.378, 1.092, 3.304], [3.936, 2.496, 5.909], [6.514, 9.958, 7.641], [1.287, 7.721, 5.528], [0.801, 8.941, 2.019], [6.381, 2.748, 2.906]]}}, "run_times": ["melt and quench on the learned potential PET-MAD-S 1.6 (with VASP's single points, to correct its pressure), 6 runs (99 to 102 atoms): 2,463 to 5,208 s each on 16 vCPUs (AMD EPYC, Intel Xeon).", "r²SCAN+rVV10 relaxation in VASP, 6 runs (99 to 102 atoms): 837 to 1,554 s each on 16 vCPUs (AMD EPYC, Intel Xeon).", "r²SCAN response to a field in VASP, 4 runs (99 to 102 atoms): 1,454 to 5,317 s each on 16 vCPUs (AMD EPYC, Intel Xeon).", "r²SCAN+rVV10 force constants in VASP, 4 runs (99 to 102 atoms): 1,544 to 1,949 s each on 16 vCPUs (AMD EPYC).", "r²SCAN+rVV10 elastic constants in VASP, 4 runs (99 to 102 atoms): 2,358 to 2,833 s each on 16 vCPUs (AMD EPYC, Intel Xeon).", "HSE06 levels in VASP, 4 runs (99 to 102 atoms): 282 to 368 s each on 16 vCPUs (AMD EPYC, Intel Xeon).", "r²SCAN optical spectrum in VASP, 4 runs (99 to 102 atoms): 1,423 to 2,275 s each on 16 vCPUs (AMD EPYC, Intel Xeon).", "r²SCAN response to a field in VASP (again, by damped steps, as the Born charges had missed their sum rule) (102 atoms): 8,414 s on 16 vCPUs (AMD EPYC).", "r²SCAN+rVV10 elastic constants in VASP, with no result, 2 runs: 2,464 to 2,491 s each on 16 vCPUs (AMD EPYC)."]}